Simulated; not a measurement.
{"formula": "K2GdCl5", "space_group": "Pnma", "property": "Mössbauer parameters", "of": {"nucleus": "155Gd"}, "method": {"name": "r²SCAN+rVV10", "program": "dft", "known_error": "In our tests its isomer shifts missed 17 measured ones by 0.02 mm/s on average, of a range of 0.7."}, "notes": ["The parameters are for atoms at rest. Velocities are for the γ ray of 86.5 keV. The coupling is eQVzz, for the ground level's tabulated quadrupole moment Q of +1270 mb (Stone, IAEA, INDC(NDS)-0833, 2021).", "The isomer shift is against a source in SmPd₃, from the density at the nucleus by a straight line that is fitted to the measured shifts of 17 sites. Thirteen of those sites are in closely related silicides, and none is in an oxide. In our tests on three metals, Vzz was 0.4 to 1.6 times the measured one.", "Spin–orbit coupling is left out, which can move the gradients at and beside Gd. In our tests it moved some heavy elements' by next to nothing, and Bi's in Bi₂Se₃ by over half.", "The gradients are those of the magnetic state, whose order, uneven filling of the orbitals or slight distortion can give a site a gradient or an asymmetry that the structure's symmetry forbids.", "The remaining notes are on the crystal's structure and ground state.", "The gap of a halide in r²SCAN+rVV10 is typically 25 to 35% too narrow, by our tests.", "r²SCAN+rVV10 can choose the wrong magnetic order, or give one to a crystal that really has none."], "caution": "The crystal's structure or ground state is in some doubt; see the notes after the results.", "structure": {"cell": {"a": 12.466, "b": 8.58, "c": 7.841}, "sites": [["K", "8d", 0.1711, 0.0064, 0.0586], ["Gd", "4c", 0.006, 0.25, 0.5768], ["Cl", "4c", 0.0077, 0.25, 0.9251], ["Cl", "4c", 0.1821, 0.25, 0.3774], ["Cl", "4c", 0.295, 0.25, 0.8406], ["Cl", "8d", 0.0746, 0.5444, 0.6686]], "relaxed_in": "r²SCAN+rVV10", "starting_structure": "a calculated one from the Materials Project"}, "values": {"sites": {"Gd": {"isomer_shift_mm_per_s": 0.57, "quadrupole_coupling_mm_per_s": -3.36, "Vzz_1e21_V_per_m2": -7.64, "asymmetry": 0.49, "Vzz_axis": "at 23° to its shortest bond (to Cl)"}}}, "ground_state": {"method": "r²SCAN+rVV10", "program": "dft", "energy_above_hull_meV_per_atom": 0, "magnetic_order": "ferromagnetic", "kind_of_order_is_decided_in_this_method": false}, "notes_on_the_results": {"notes": ["No hyperfine field is given, since in our tests at Eu and Gd its contact part was 3 to 8 times the whole measured field.", "The remaining notes are on the crystal's structure and ground state.", "The magnetic order is undecided, since the lowest states are too close to rank with confidence."]}, "run_times": {"this_property": ["r²SCAN+rVV10 single point with electric field gradients (32 atoms, 64 k-points, spin-polarised): 4.2 min on 16 vCPUs (Intel Xeon)."]}}